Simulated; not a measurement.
{"formula": "Cu3ZnGe", "space_group": "P-1", "property": "plasma frequency and Fermi velocity", "method": {"name": "r²SCAN", "program": "The DFT code and BoltzTraP2 26.3.1", "known_error": "In our tests on 28 metals, its plasma frequencies missed the measured ones by 13% in the median and were mostly too high, most of all in the magnets Fe and FeSn, at 1.7 and 2.6 times the measured."}, "notes": ["BoltzTraP2 interpolated the bands from 2270 irreducible k-points. The sums over the Fermi surface are at 300 K, without spin–orbit coupling. The plasma frequency is Drude's, unscreened. All electrons are taken to have one mean free path λ, which isn't calculated. Correlations that make electrons heavier are left out."], "structure": {"cell": {"a": 4.459, "b": 4.853, "c": 6.797, "alpha": 86.84, "beta": 85.05, "gamma": 65.63}, "sites": [["Cu", "2i", 0.0115, 0.1922, 0.361], ["Cu", "2i", 0.2935, 0.4394, 0.9132], ["Cu", "2i", 0.4499, 0.2675, 0.5509], ["Zn", "2i", 0.1256, 0.6518, 0.2729], ["Ge", "2i", 0.4212, 0.8944, 0.8143]], "relaxed_in": "r²SCAN", "starting_structure": "a calculated one from the Alexandria database"}, "values": {"plasma_frequency_eV": 5.52, "rms_fermi_velocity_1e5_m_per_s": 8.15, "resistivity_times_mean_free_path_1e-16_ohm_m2": 14.0, "lowest_plasma_frequency_eV": 4.67, "highest_plasma_frequency_eV": 6.15, "resistivity_times_mean_free_path_along_best_axis_1e-16_ohm_m2": 11.5, "resistivity_times_mean_free_path_along_worst_axis_1e-16_ohm_m2": 17.8}, "ground_state": {"method": "r²SCAN", "program": "dft", "energy_above_hull_meV_per_atom": 84, "magnetic_order": "none"}, "notes_on_the_results": {"notes": ["The plasma frequency is 6.15 eV at 20° from [110], 5.63 at 8° from [1−10] and 4.67 at 13° from c, with a root mean square of 5.52. On their own k-mesh, these sums have 0.23 states per eV and atom at the Fermi level.", "The resistivity times λ is 11.5 × 10⁻¹⁶ Ω m² at 14° from a, 14.2 at 13° from the normal to the ac plane and 17.8 at 9° from c, with a harmonic mean of 14.0."]}, "run_times": {"this_property": ["r²SCAN single point with band energies, 7 runs (10 atoms, 336 k-points): from 14 s to 41 s (both of those: bands at 757 k-points) on 16 vCPUs, summing to 3.3 min.", "BoltzTraP2, band interpolation and Boltzmann transport, 3 runs (10 atoms): from 10 s (4 bands, 290 irreducible k-points) to 30 s (6 bands, 2,270 irreducible k-points) on 4 vCPUs (AMD EPYC), summing to 53 s.", "Together these used 57 vCPU-minutes."]}}